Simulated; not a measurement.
{"formula": "SrZrV2O8", "space_group": "P-3m1", "property": "elastic stiffness", "method": {"name": "r²SCAN, from the stresses under strains of about 1% with the atoms relaxed, at 0 K", "program": "dft", "known_error": "In our tests of r²SCAN on semiconductors and insulators without moments, the bulk modulus was typically 6% from the measured one (167 crystals), and the shear modulus 4%, mostly too high (57)."}, "notes": ["The constants are the independent ones, in Voigt's notation, with x along a and y in the plane of a and b.", "The first three moduli are a polycrystal's, as Hill's means of Reuss's and Voigt's bounds, and they give the sound speeds and the Debye temperature. The hydrostatic bulk modulus is a single crystal's, in the limit of zero pressure. The minimum conductivity is Cahill's estimate of what vibrations alone would carry in the same solid fully disordered, at high temperature, and isn't the crystal's.", "An elastically stable crystal can still have unstable vibrations.", "The remaining notes are on the crystal's structure and ground state.", "In our tests on thirteen oxides of pentavalent V, the gap in r²SCAN was from 13% narrower than the measured one to 30% wider, and more often wider."], "structure": {"cell": {"a": 5.61, "c": 6.902}, "sites": [["Sr", "1a", 0, 0, 0], ["Zr", "1b", 0, 0, 0.5], ["V", "2d", "1/3", "2/3", 0.2285], ["O", "2d", "1/3", "2/3", 0.9921], ["O", "6i", 0.1637, 0.8363, 0.3062]], "relaxed_in": "r²SCAN", "starting_structure": "a calculated one from the Alexandria database"}, "values": {"bulk_modulus_GPa": 76.3, "shear_modulus_GPa": 28.1, "young_modulus_GPa": 75.0, "poisson_ratio": 0.34, "elastically_stable": true, "elastic_constants_GPa": {"C11": 138, "C12": 72.4, "C13": 41.9, "C33": 110, "C44": 24.0, "C14": 12.5}, "density_g_per_cm3": 3.61, "hydrostatic_bulk_modulus_GPa": 74.8, "bulk_modulus_bounds_GPa": [74.8, 77.7], "shear_modulus_bounds_GPa": [24.6, 31.6], "universal_anisotropy_index": 1.5, "bulk_over_shear_modulus": 2.71, "young_moduli_along_x_y_z_GPa": [81.9, 81.9, 93.4], "linear_compressibilities_along_x_y_z_per_TPa": [3.46, 3.46, 6.46], "longitudinal_sound_speed_km_per_s": 5.61, "transverse_sound_speed_km_per_s": 2.79, "mean_sound_speed_km_per_s": 3.13, "debye_temperature_K": 372, "minimum_lattice_thermal_conductivity_W_per_m_K": 0.99}, "ground_state": {"method": "r²SCAN", "program": "dft", "energy_above_hull_meV_per_atom": 18, "magnetic_order": "none"}, "run_times": {"this_property": ["r²SCAN relaxation in a fixed cell for the elastic constants, 4 runs (12 atoms, 5×5×5 k-mesh): from 10 s (4 steps) to 13 s (5 steps) on 16 vCPUs (AMD EPYC), summing to 47 s.", "r²SCAN relaxation in a fixed cell for the elastic constants (12 atoms, 5×5×5 k-mesh, 2 steps): 12 s on 4 vCPUs (Intel Xeon).", "Together these used 13 vCPU-minutes."]}}